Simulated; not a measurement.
{"formula": "NbMnPt2", "space_group": "P4/mmm", "property": "relaxed structure and formation energy", "method": {"name": "r²SCAN", "program": "dft", "known_error": "On magnetic metals in our tests, it missed measured formation enthalpies by 0.08 eV per atom and volumes by 2% on average. Its competing phases and elements may have used any of our builds. Put on one zero, their energies agreed within 0.13 meV per atom in nine of ten, but about one magnetic run in fifty ended in another state."}, "notes": ["A learned potential took the relaxation's first steps, and DFT finished it. No distortion of lower symmetry was looked for, except any that an order of spins or orbitals brings, so the crystal may be unstable against one.", "The values with spin–orbit coupling rest on a further run, with no atom moved and the spins started along c. All the others leave it out.", "The hull is built from a list of measured and predicted phases of these elements, in the same method. Most of those were relaxed by a learned potential and then loosely by DFT, which in a few left the potential's cell as it was.", "In our tests the cohesive energies of 22 transition metals missed by 0.4 eV per atom on average, and a compound carries its elements' errors in proportion.", "The states at the Fermi level are averaged over about 0.1 eV.", "The formation energy is relative to bcc Nb, antiferromagnetic δ-Mn (lower in r²SCAN than its usual form) and fcc Pt.", "Our list of phases has no other structure of this formula, so none was compared.", "r²SCAN can give a metal moments that are too large, or that the real one lacks, and can choose the wrong order."], "structure": {"cell": {"a": 3.917, "c": 3.969}, "sites": [["Nb", "1a", 0, 0, 0], ["Mn", "1c", 0.5, 0.5, 0], ["Pt", "2e", 0, 0.5, 0.5]], "relaxed_in": "r²SCAN", "before_relaxation": {"source": "a calculated one from the Alexandria database", "space_group": "P4/mmm", "cell": {"a": 3.9, "c": 4.017}, "sites": [["Nb", "1a", 0, 0, 0], ["Mn", "1c", 0.5, 0.5, 0], ["Pt", "2e", 0, 0.5, 0.5]]}}, "values": {"formation_energy_eV_per_atom": -0.62, "energy_above_hull_meV_per_atom": 115, "cohesive_energy_eV_per_atom": 5.88, "band_gap_eV": 0.0, "states_at_fermi_level_per_eV_per_atom": 0.27, "unenhanced_sommerfeld_coefficient_mJ_per_K2_per_mol_of_atoms": 0.64, "density_g_per_cm3": 14.67, "volume_Å3_per_atom": 15.22, "magnetic_order": "ferrimagnetic", "kind_of_order_is_decided_in_this_method": true, "net_moment_μB_per_formula_unit": 1.94, "formation_energy_with_spin_orbit_eV_per_atom": -0.611, "band_gap_with_spin_orbit_eV": 0.0, "states_at_fermi_level_with_spin_orbit_per_eV_per_atom": 0.28, "dimensions_of_bonding": 3, "is_polar": false, "nearest_neighbours_Å": {"Nb–Mn": 2.77, "Pt–Pt": 2.77}, "neighbours": {"Nb": "4 Mn at 2.77 Å and 8 Pt at 2.79 Å [cuboctahedron]", "Mn": "4 Nb at 2.77 Å and 8 Pt at 2.79 Å [cuboctahedron]", "Pt": "4 Pt at 2.77 Å, 4 Nb at 2.79 Å and 4 Mn at 2.79 Å [cuboctahedron]"}, "shortest_distances_of_other_pairs_Å": {"Nb–Nb": 3.92, "Mn–Mn": 3.92}, "lowest_mixture_of_other_formulas": [{"formula": "MnPt", "space_group": "P4/mmm", "share_of_atoms": 0.5, "formation_energy_eV_per_atom": -0.76, "structure_is_from": "the Materials Project"}, {"formula": "NbPt", "space_group": "P4/mmm", "share_of_atoms": 0.5, "formation_energy_eV_per_atom": -0.71, "structure_is_by_analogy": true}], "energy_above_that_mixture_meV_per_atom": 115}, "run_times": {"relaxation_and_ground_state": ["The learned potential PET-OMat, first guess at the structure, which DFT may not use (4 atoms): 8 s on 4 vCPUs (AMD EPYC).", "r²SCAN single point, 2 runs (4 atoms, spin-polarised): 7 s (150 k-points) and 15 s (500 k-points, light settings) on 4 vCPUs (AMD EPYC).", "r²SCAN relaxation (4 atoms, 588 k-points, spin-polarised, 6 steps): 17 s on 4 vCPUs (AMD EPYC).", "r²SCAN relaxation, 3 runs (spin-polarised): from 13 s (8 atoms, 294 k-points, 4 steps) to 16 s (8 atoms, 300 k-points, 5 steps) on 16 vCPUs (AMD EPYC), summing to 43 s.", "r²SCAN single point, 12 runs (spin-polarised): from 8 s (4 atoms, 588 k-points, light settings) to 32 s (16 atoms, 196 k-points, light settings) on 4 vCPUs (AMD EPYC), summing to 3.0 min.", "r²SCAN single point with band energies (4 atoms, 3,528 k-points, bands at 307 k-points, spin-polarised): 10 s on 16 vCPUs (AMD EPYC).", "r²SCAN single point with density of states (4 atoms, 2,662 k-points, spin-polarised): 15 s on 16 vCPUs (AMD EPYC).", "r²SCAN+SOC single point with density of states (4 atoms, 2,662 k-points): 21 s on 16 vCPUs (AMD EPYC).", "Together these used 39 vCPU-minutes."]}}